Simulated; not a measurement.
{"formula": "LaAu8Al4", "space_group": "I4/mmm", "property": "optical response and colour of a metal", "method": {"name": "r²SCAN", "program": "dft", "known_error": "In our tests on 21 metals, its reflectance near 633 nm missed the measured one by 4 percentage points in the median, but by 19 to 28 in copper, TiN and AuAl₂, and in an earlier test by 38 in VN."}, "notes": ["The spectrum is that of independent particles, without local fields or spin–orbit coupling. The free electrons' damping isn't calculated, but taken as 0.1 eV. The transitions between bands are smeared by 0.1 eV, and their lifetimes, which would smooth peaks and dips, are left out.", "A reflectance is a flat surface's at normal incidence, and the colour is that of its mirror reflection in daylight. They and ε are means over polarisations. The film is free-standing and has that mean ε, and the sunlight is AM1.5G. The sphere is far smaller than the wavelength, and a value for a range is a mean over photon energy.", "r²SCAN puts the filled d bands of Au too high, so any transitions from them begin too low, in a true metal by some tenths of an eV. r²SCAN misplaces the f levels of La, so the transitions from or to them are unreliable.", "The lowest plasmon is taken as the first energy at which ε₁ rises through zero with an ε₂ under 2, or under 5 if that zero is sharp. The strongest peak of energy loss can lie far higher. Over 8 eV ε₁ often grazes zero, so the plasmon can be many eV wide, and another zero could have counted. Its energy hasn't been tested against measurement."], "structure": {"cell": {"a": 9.24, "c": 5.487}, "sites": [["La", "2a", 0, 0, 0], ["Au", "8i", 0.3311, 0, 0], ["Au", "8j", 0.2797, 0.5, 0], ["Al", "8f", 0.25, 0.25, 0.25]], "relaxed_in": "r²SCAN", "starting_structure": "a calculated one from the Alexandria database"}, "values": {"unscreened_plasma_energy_of_free_electrons_eV": 4.96, "least_unscreened_plasma_energy_over_polarisations_eV": 4.56, "polarisation_of_plasmon_and_onset": "along c", "lowest_plasmon_eV": 13.24, "interband_onset_eV": null, "reflectance_percent": {"450 nm": 56, "550 nm": 67, "633 nm": 70, "650 nm": 70}, "permittivity_at_633_nm": {"ε1": -14, "ε2": 18}, "interband_ε2": {"0.5 eV": 81, "0.75 eV": 59, "1 eV": 54, "1.25 eV": 33, "1.5 eV": 26, "2 eV": 17, "3 eV": 9.2, "5 eV": 6.2}, "plasmonic_quality_−ε1/ε2_at_633_nm": 0.74, "colour_CIELAB": {"L*": 85, "a*": 0, "b*": 9, "C*": 9}, "sunlight_absorbed_by_an_opaque_piece_percent": 31, "daylight_through_a_10_nm_film_percent": 27, "width_of_hyperbolic_range_eV": 0.0, "absorption_of_a_small_sphere_in_water_um2_per_um3": {"400 to 700 nm": 20, "700 to 1350 nm": 3.7}, "mean_interband_ε2_from_800_to_2500_nm": 48}, "ground_state": {"method": "r²SCAN", "program": "dft", "energy_above_hull_meV_per_atom": 18, "magnetic_order": "none"}, "notes_on_the_results": {"notes": ["The free electrons' plasma energy is 4.96 eV (4.6 across c and 5.7 along c). The plasmon is given for light polarised along c, where the crystal conducts best. That polarisation's ε₁ first rises through zero at 7.01 eV, but with an ε₂ of 3.6 that is too damped to count as a plasmon. With such a loss a zero counts only if its width is under a fifth of its energy, and this one's width is 5.51 eV. The lowest zero that is sharp, or has little loss, is the plasmon at 13.24 eV.", "For light polarised along c, the ε₂ of the transitions between bands is already over 1 at 0.3 eV, the lowest energy that is looked at, so no onset is given. A clear window, in which it stays under 1 just above the plasmon, is looked for only where the plasmon lies under 5 eV.", "At 633 nm, depending on the polarisation, it reflects 67% across c and 76% along c, a contrast of 10 points by the unrounded values.", "The absorption of a small sphere of it in water has no strong, clear peak between 0.5 and 5 eV, but rises to 81 μm² per μm³ by 5 eV. The sphere's plasmon needs ε₁ near −3.5 and a small ε₂.", "From 7.52 eV to 7.76 eV, ε₁ is negative for one polarisation and positive for another, and that is the widest of several such stretches. But to count as hyperbolic it has to be larger in size than ε₂ in both, and no such range is 0.05 eV wide. Within that stretch it comes nearest at 7.57 eV, where ε is −0.16 + 3.9i across c and 0.14 + 3.2i along c."]}, "run_times": {"this_property": ["r²SCAN single point with independent-particle optics (13 atoms, 256 k-points, 128-point k-mesh for the optics, 171 bands, k·p interpolation between the k-points): 2.1 min on 4 vCPUs (AMD EPYC)."]}}